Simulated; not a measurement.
{"formula": "TaNiRuIr", "space_group": "Pmmm", "property": "Bader charges", "method": {"name": "r²SCAN, with Bader's analysis of the density", "program": "our DFT code", "known_error": "In our tests on over 100 crystals, our DFT code's and VASP's mean charges of an element differed by 0.01 e in the median, and by about 0.3 e at most, in perchlorates, where our DFT code's match a calculation with all the electrons."}, "notes": ["A Bader charge is not an oxidation state: in a salt it's usually smaller, and in an alloy it also counts how the atoms share the space.", "Our own script averages the atoms' charges, and gives any maximum of the density on a bond between two like atoms of a non-metal or metalloid to those atoms.", "Electrons between the atoms, as in an electride, count as an atom's unless the density has a maximum there.", "The values leave out spin–orbit coupling."], "values": {"mean_charges_e": {"Ta": 1.56, "Ni": -0.14, "Ru": -0.41, "Ir": -1.01}, "mean_basin_volumes_Å3": {"Ta": 11.8, "Ni": 11.1, "Ru": 14.9, "Ir": 17.5}}, "structure": {"cell": {"a": 3.69, "b": 3.831, "c": 3.916}, "sites": [["Ta", "1a", 0, 0, 0], ["Ni", "1g", 0, 0.5, 0.5], ["Ru", "1f", 0.5, 0.5, 0], ["Ir", "1d", 0.5, 0, 0.5]], "relaxed_in": "r²SCAN", "starting_structure": "a calculated one from the Alexandria database"}, "ground_state": {"method": "r²SCAN", "program": "our DFT code", "energy_above_hull_meV_per_atom": 7, "magnetic_order": "none"}, "run_times": {"this_property": ["Our DFT code, r²SCAN single point with Bader charges (4 atoms, 3,744 k-points): 41 s on 4 vCPUs (AMD EPYC)."]}}